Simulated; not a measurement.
{"formula": "C14H12N4O5", "space_group": "P-1", "property": "electric field gradients and quadrupole couplings", "method": {"name": "r²SCAN+rVV10", "program": "dft", "known_error": "In our tests on 74 crystals, 83 quadrupole couplings of various elements lay typically 10% from the measured ones, and within 25% four times in five, though small ones can be far off."}, "notes": ["The gradients are for atoms at rest. Vzz is the tensor's principal value of largest size. A coupling is the size of eQVzz/h, for the isotope's tabulated quadrupole moment Q (Stone, IAEA, INDC(NDS)-0833, 2021). A site's number counts its element's sites in the structure's order.", "Our tests had no ²H, and no ¹⁴N in a molecule. Where water or a CH₃, NH₃ or NH₄ group turns, a measured coupling is an average, and can be far smaller."], "caution": "Some of these results are doubtful; see the notes after them.", "structure": {"cell": {"a": 6.848, "b": 7.488, "c": 14.153, "alpha": 97.89, "beta": 97.43, "gamma": 108.68}, "sites": [["C", "2i", 0.0023, 0.1792, 0.2621], ["C", "2i", 0.0264, 0.0464, 0.3194], ["C", "2i", 0.0529, 0.1477, 0.7173], ["C", "2i", 0.0941, 0.8842, 0.833], ["C", "2i", 0.1553, 0.2131, 0.8132], ["C", "2i", 0.175, 0.0824, 0.8753], ["C", "2i", 0.3001, 0.7317, 0.1391], ["C", "2i", 0.317, 0.603, 0.1983], ["C", "2i", 0.3578, 0.733, 0.5968], ["C", "2i", 0.3621, 0.0654, 0.1134], ["C", "2i", 0.372, 0.9297, 0.1759], ["C", "2i", 0.4084, 0.6708, 0.2962], ["C", "2i", 0.4606, -0.0039, 0.2755], ["C", "2i", 0.4807, 0.866, 0.3347], ["H", "2i", 0.0359, 0.2494, 0.6725], ["H", "2i", 0.0597, 0.3307, 0.2934], ["H", "2i", 0.1154, 0.7839, 0.8778], ["H", "2i", 0.2169, 0.7719, 0.5887], ["H", "2i", 0.2348, 0.6821, 0.0624], ["H", "2i", 0.2618, 0.4506, 0.1684], ["H", "2i", 0.315, 0.5784, 0.5899], ["H", "2i", 0.3388, 0.2811, 0.9971], ["H", "2i", 0.439, 0.2182, 0.1436], ["H", "2i", 0.4252, 0.5713, 0.3431], ["H", "2i", 0.4469, 0.7809, 0.5407], ["H", "2i", 0.4456, 0.0832, 0.5898], ["O", "2i", 0.1833, -0.0054, 0.4611], ["O", "2i", 0.1931, 0.2847, 0.4529], ["O", "2i", 0.2194, 0.5211, 0.7877], ["O", "2i", 0.3206, 0.4822, 0.9324], ["O", "2i", 0.4822, 0.8132, 0.6917], ["N", "2i", 0.1404, 0.1127, 0.4175], ["N", "2i", 0.2354, 0.4165, 0.8456], ["N", "2i", 0.267, 0.1378, 0.9697], ["N", "2i", 0.2686, 0.0031, 0.0241]], "relaxed_in": "r²SCAN+rVV10", "starting_structure": "a measured one from the Crystallography Open Database"}, "values": {"sites": {"C1": {"Vzz_1e21_V_per_m2": 3.65, "asymmetry": 0.28}, "C2": {"Vzz_1e21_V_per_m2": 2.53, "asymmetry": 0.93}, "C3": {"Vzz_1e21_V_per_m2": 3.78, "asymmetry": 0.27}, "C4": {"Vzz_1e21_V_per_m2": 2.3, "asymmetry": 0.69}, "C5": {"Vzz_1e21_V_per_m2": 2.69, "asymmetry": 0.37}, "C6": {"Vzz_1e21_V_per_m2": -2.53, "asymmetry": 0.85}, "C7": {"Vzz_1e21_V_per_m2": 3.11, "asymmetry": 0.2}, "C8": {"Vzz_1e21_V_per_m2": 2.4, "asymmetry": 0.23}, "C9": {"Vzz_1e21_V_per_m2": 4.84, "asymmetry": 0.09}, "C10": {"Vzz_1e21_V_per_m2": 2.85, "asymmetry": 0.46}, "C11": {"Vzz_1e21_V_per_m2": 1.63, "asymmetry": 0.57}, "C12": {"Vzz_1e21_V_per_m2": 3.23, "asymmetry": 0.08}, "C13": {"Vzz_1e21_V_per_m2": -3.48, "asymmetry": 0.04}, "C14": {"Vzz_1e21_V_per_m2": 2.37, "asymmetry": 0.33}, "H1": {"Vzz_1e21_V_per_m2": 2.85, "asymmetry": 0.02, "isotope": "2H", "quadrupole_coupling_size_MHz": 0.197, "highest_NQR_line_MHz": 0.149}, "H2": {"Vzz_1e21_V_per_m2": 2.85, "asymmetry": 0.03, "isotope": "2H", "quadrupole_coupling_size_MHz": 0.197, "highest_NQR_line_MHz": 0.149}, "H3": {"Vzz_1e21_V_per_m2": 2.89, "asymmetry": 0.06, "isotope": "2H", "quadrupole_coupling_size_MHz": 0.199, "highest_NQR_line_MHz": 0.153}, "H4": {"Vzz_1e21_V_per_m2": 2.74, "asymmetry": 0.09, "isotope": "2H", "quadrupole_coupling_size_MHz": 0.189, "highest_NQR_line_MHz": 0.146}, "H5": {"Vzz_1e21_V_per_m2": 2.84, "asymmetry": 0.05, "isotope": "2H", "quadrupole_coupling_size_MHz": 0.197, "highest_NQR_line_MHz": 0.15}, "H6": {"Vzz_1e21_V_per_m2": 2.92, "asymmetry": 0.06, "isotope": "2H", "quadrupole_coupling_size_MHz": 0.202, "highest_NQR_line_MHz": 0.155}, "H7": {"Vzz_1e21_V_per_m2": 2.77, "asymmetry": 0.09, "isotope": "2H", "quadrupole_coupling_size_MHz": 0.191, "highest_NQR_line_MHz": 0.148}, "H8": {"Vzz_1e21_V_per_m2": 3.15, "asymmetry": 0.18, "isotope": "2H", "quadrupole_coupling_size_MHz": 0.218, "highest_NQR_line_MHz": 0.173}, "H9": {"Vzz_1e21_V_per_m2": 2.65, "asymmetry": 0.07, "isotope": "2H", "quadrupole_coupling_size_MHz": 0.183, "highest_NQR_line_MHz": 0.141}, "H10": {"Vzz_1e21_V_per_m2": 2.84, "asymmetry": 0.06, "isotope": "2H", "quadrupole_coupling_size_MHz": 0.197, "highest_NQR_line_MHz": 0.15}, "H11": {"Vzz_1e21_V_per_m2": 2.71, "asymmetry": 0.1, "isotope": "2H", "quadrupole_coupling_size_MHz": 0.187, "highest_NQR_line_MHz": 0.145}, "H12": {"Vzz_1e21_V_per_m2": 2.83, "asymmetry": 0.09, "isotope": "2H", "quadrupole_coupling_size_MHz": 0.196, "highest_NQR_line_MHz": 0.152}, "O1": {"Vzz_1e21_V_per_m2": -21.6, "asymmetry": 0.76, "isotope": "17O", "quadrupole_coupling_size_MHz": 13.4, "highest_NQR_line_MHz": 3.68}, "O2": {"Vzz_1e21_V_per_m2": -21.9, "asymmetry": 0.73, "isotope": "17O", "quadrupole_coupling_size_MHz": 13.5, "highest_NQR_line_MHz": 3.75}, "O3": {"Vzz_1e21_V_per_m2": -21.6, "asymmetry": 0.75, "isotope": "17O", "quadrupole_coupling_size_MHz": 13.3, "highest_NQR_line_MHz": 3.68}, "O4": {"Vzz_1e21_V_per_m2": -21.0, "asymmetry": 0.88, "isotope": "17O", "quadrupole_coupling_size_MHz": 13.0, "highest_NQR_line_MHz": 3.5}, "O5": {"Vzz_1e21_V_per_m2": 17.4, "asymmetry": 0.6, "isotope": "17O", "quadrupole_coupling_size_MHz": 10.8, "highest_NQR_line_MHz": 3.04}, "N1": {"Vzz_1e21_V_per_m2": -2.11, "asymmetry": 0.43, "Vzz_axis": "at 61° to its shortest bond (to O)", "isotope": "14N", "quadrupole_coupling_size_MHz": 1.04, "highest_NQR_line_MHz": 0.895}, "N2": {"Vzz_1e21_V_per_m2": -1.91, "asymmetry": 0.67, "Vzz_axis": "at 57° to its shortest bond (to O)", "isotope": "14N", "quadrupole_coupling_size_MHz": 0.942, "highest_NQR_line_MHz": 0.865}, "N3": {"Vzz_1e21_V_per_m2": -7.4, "asymmetry": 0.69, "Vzz_axis": "at 90° to the line to its nearest atom, an H", "isotope": "14N", "quadrupole_coupling_size_MHz": 3.66, "highest_NQR_line_MHz": 3.38}, "N4": {"Vzz_1e21_V_per_m2": -10.8, "asymmetry": 0.45, "Vzz_axis": "at 42° to its shortest bond (to C)", "isotope": "14N", "quadrupole_coupling_size_MHz": 5.32, "highest_NQR_line_MHz": 4.59}}}, "ground_state": {"method": "r²SCAN+rVV10", "program": "dft", "energy_above_hull_meV_per_atom": 441, "magnetic_order": "none"}, "notes_on_the_results": {"notes": ["By Löwdin's projections, N1's p orbital along the axis of Vzz holds 1.13 electrons, and the two across it 1.07 each on average; N3's p orbital along the axis of Vzz holds 1.53 electrons, and the two across it 1.18 each on average; N4's p orbital along the axis of Vzz holds 1.58 electrons, and the two across it 1.10 each on average. These counts move charge from anions to cations, so they compare only between sites with like neighbours, and to about 0.03 electron. In our tests such counts followed large changes of a gradient, but not always those of about 10%.", "Where the asymmetry is near 1, Vzz's sign and axis say little.", "The remaining notes are on the crystal's structure and ground state.", "In our tests on crystals of molecules, so narrow a gap in r²SCAN+rVV10 was typically 25 to 40% narrower than HSE06's, which may itself be too narrow."]}, "run_times": {"this_property": ["r²SCAN+rVV10 single point with electric field gradients (70 atoms, 72 k-points): 23 s on 16 vCPUs (AMD EPYC).", "r²SCAN+rVV10 single point (70 atoms, 72 k-points): 41 s on 16 vCPUs (AMD EPYC).", "Together these used 17 vCPU-minutes."]}}